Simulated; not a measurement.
{"formula": "Na3Li2PuO6", "space_group": "C2/m", "property": "magnetic ground state among collinear orders", "method": {"name": "r²SCAN+U (U = 1 eV on Pu)", "program": "dft", "known_error": "Our tests don't give its error for the magnetic order of a compound of Np or Pu, and it can choose the wrong order, or give one to a crystal that really has none."}, "notes": ["The moments are spins alone, and a site's is that within a sphere whose radius is about 0.4 of its atom's shortest bond.", "A label such as O1 counts that element's sites, in the structure's order.", "The values with spin–orbit coupling rest on a further run, with no atom moved and the spins started along c. All the others leave it out. A small change in an actinide's spin doesn't show that the coupling matters little.", "The moments on plutonium are the spins alone, without the orbital moment, which opposes the spin and is usually as large or larger. The real moments on plutonium, and their order, may be quite different, or they may vanish.", "With spin–orbit coupling a gap in r²SCAN+U is usually too narrow, so it needn't be nearer the real one than the gap without."], "caution": "Some of these results are doubtful; see the notes after them.", "structure": {"cell": {"a": 5.391, "b": 9.381, "c": 5.622, "beta": 108.26}, "sites": [["Na", "2a", 0, 0, 0], ["Na", "4g", 0, 0.3206, 0], ["Li", "4h", 0, 0.168, 0.5], ["Pu", "2d", 0, 0.5, 0.5], ["O", "4i", 0.2673, 0, 0.7128], ["O", "8j", 0.2258, 0.3461, 0.7123]], "relaxed_in": "r²SCAN+U (U = 1 eV on Pu)", "starting_structure": "a calculated one from the Alexandria database"}, "values": {"magnetic_order": "ferromagnetic", "kind_of_order_is_decided_in_this_method": false, "net_moment_μB_per_formula_unit": 1.0, "magnetisation_T": 0.086, "site_moments_μB": {"Pu": 1.26, "O1": -0.08, "O2": -0.08}, "with_spin_orbit": {"sizes_of_spin_moments_μB": {"Pu": 1.15}, "net_spin_moment_μB_per_formula_unit": 0.97}, "without_it_on_the_same_k_points": {"sizes_of_spin_moments_μB": {"Pu": 1.26}, "net_spin_moment_μB_per_formula_unit": 1.0}, "list_of_orders": [{"order": "spins opposed in none of the Pu–Pu pairs at 5.39 Å, none at 5.41 Å and all at 5.62 Å", "energy_meV_per_magnetic_atom": -0.1}, {"order": "parallel spins", "energy_meV_per_magnetic_atom": 0}, {"order": "spins opposed in all of the Pu–Pu pairs at 5.39 Å, half at 5.41 Å and none at 5.62 Å", "energy_meV_per_magnetic_atom": 0.4}, {"order": "spins opposed in none of the Pu–Pu pairs at 5.39 Å, all at 5.41 Å and none at 5.62 Å", "energy_meV_per_magnetic_atom": 0.6}]}, "ground_state": {"method": "r²SCAN+U", "program": "dft", "energy_above_hull_meV_per_atom": 8}, "notes_on_the_results": {"notes": ["By their coarse meshes of k-points, the list's energies can be several meV off.", "The lowest orders that were compared lie within 1 meV per magnetic atom of each other, so in this method the crystal would order only below about 10 K, if at all, unless other pairs of spins couple more strongly.", "The magnetic order is undecided, since the lowest states are too close to rank with confidence. One of them has opposed spins and no net moment, and the values are for another.", "This is the lowest state found from seven collinear starts. The list's distances and energies, per Pu, are from rougher runs with fewer k-points, on the structure relaxed from parallel spins. With the full k-points, and relaxed only where that promised a gain, the best other state lies within 0.1 meV per Pu of it. The gap depends on the order: in r²SCAN+U and on the same k-points, another state, with opposed spins and no net moment, has a gap that is 0.05 eV wider. In the rougher runs, an opposed order at +0.7 meV per Pu has a gap in r²SCAN+U that is 0.13 eV wider than parallel spins'. The list leaves out further states, from +0.7 up.", "The electrons with a U may settle in several states, and this is the lowest that a search found in this cell."]}}